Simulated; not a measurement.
{"conductor": "RuAl (CsCl type)", "boundary": "Σ39 (752)[-111] symmetric tilt boundary", "disorientation_deg": 32.2, "series": ["The resistance of grain boundaries in RuAl (CsCl type): symmetric tilt about [-111]", "The resistance of the Σ39 (752)[-111] symmetric tilt boundary in cubic conductors"], "method": "Landauer transmission at zero bias between two semi-infinite perfect crystals, from plane-wave PAW DFT in our DFT code, in r²SCAN, PBEsol and LAK (the meta-GGA of Lebeda, Aschebrock and Kümmel), all on one structure. The junction's potential comes from a slab of 318 atoms, with about 15 Å or more of each crystal, k-points that span 57 Å or more, Fermi–Dirac occupations at 300 K and no search for lower electronic states. Each crystal's potential comes from a bulk run of its own. The plane waves fade out smoothly around 450 eV in r²SCAN, 360 eV in PBEsol and 570 eV in LAK. The conductance per area, G, is averaged over the electrons' energies at 300 K, with the atoms at rest, and is summed over 266 inequivalent k-points in r²SCAN, which the program refined. With G₁ and G₂ the perfect crystals' ballistic conductances, the specific resistance is 1/G − (1/G₁ + 1/G₂)/2, a formula that takes the arriving electrons' directions to be randomised. 1 fΩ m² is 10⁻¹⁵ Ω m². In r²SCAN, PBEsol and LAK we left out the program's second self-consistent run, at 300 K and on refined k-points.", "structure_found_by": "The clean boundary is flat, ordered and at 0 K. 453 trials on interatomic potentials, ranked by the learned potential PET-MAD, proposed its forms, at the crystal's own composition. r²SCAN relaxed the best in a periodic bicrystal, whose boundaries are about 12 Å apart, and this is the lowest that ended soundly, or the simplest that ties with it. It was then set between two perfect crystals at r²SCAN's lattice, which were held at the offset of that bicrystal's grains, and r²SCAN relaxed the 24 Å between them again, in a slab with about 7 Å or more of each.", "tests": "On 15 ordered grain boundaries in 11 conductors, 25 Å of each crystal in the slab changed the resistance by at most 0.5%. Relaxing a region about 10 Å thicker around each of those boundaries changed its resistance by at most 2%. As a second code, SIESTA with TBtrans repeated 200 of our smaller ordered boundaries in PBEsol, on the same structures and by the same formula. Of those, 95 had a guest, and 183 were drawn at random. It gave no result on 2 more. Our DFT code's whole resistance differed from SIESTA's by a median 1.3%, and by at most 20%.", "lab_check": "We found no usable measurement of the resistance of a boundary or fault in such a compound. On elemental metals' clean boundaries this method missed its lab check, as in earlier studies, since real polycrystals resisted up to several times as much.", "results": {"r²SCAN": {"specific_resistance_fOhm_m2": 0.989, "conductance_per_fOhm_m2": 0.581, "perfect_crystal's_ballistic_conductance_per_fOhm_m2": 1.37, "percent_of_channels_reflected": 57.5, "program's_estimate_of_the_k_sum's_error_in_the_conductance_percent": 0.7}, "PBEsol": {"specific_resistance_fOhm_m2": 0.938, "conductance_per_fOhm_m2": 0.5991, "perfect_crystal's_ballistic_conductance_per_fOhm_m2": 1.37, "percent_of_channels_reflected": 56.2, "program's_estimate_of_the_k_sum's_error_in_the_conductance_percent": 0.7}, "LAK": {"specific_resistance_fOhm_m2": 1.06, "conductance_per_fOhm_m2": 0.5581, "perfect_crystal's_ballistic_conductance_per_fOhm_m2": 1.36, "percent_of_channels_reflected": 59.0, "program's_estimate_of_the_k_sum's_error_in_the_conductance_percent": 0.7}}, "range_across_methods_as_percent_of_their_mean": 12.0, "resistivity_that_one_such_boundary_across_a_line_every_10_nm_would_add_uOhm_cm": {"r²SCAN": 9.89, "PBEsol": 9.38, "LAK": 10.6}, "copper_calculated_likewise": {"boundary": "Σ5 (210)[001] symmetric tilt boundary", "specific_resistance_fOhm_m2": {"r²SCAN": 0.142, "PBEsol": 0.14, "LAK": 0.146}, "this_boundary's_over_that": {"r²SCAN": 7.0, "PBEsol": 6.7, "LAK": 7.3}}, "the_boundary": {"about": "In r²SCAN, for the clean boundary in the periodic bicrystal. A bond joins unlike atoms within 3.23 Å. An atom is disturbed if its neighbours lie, as a root mean square, over a tenth of the shortest bond from their places in either grain.", "lattice_constants_A": [2.983, 2.983, 2.983], "energy_J_m2": 1.676, "excess_volume_A3_per_A2": 0.28, "repeat's_area_A2": 78.6, "the_boundary's_plane_is": "no mirror or glide plane", "disturbed_atoms_per_nm2": 35.6, "net_bonds_missing_per_nm2": 7.6, "shortest_distances_A": {"bicrystal": {"Al–Al": 2.52, "Al–Ru": 2.38, "Ru–Ru": 2.33}, "bulk": {"Al–Al": 2.98, "Al–Ru": 2.58, "Ru–Ru": 2.98}}}, "its_electrons": {"method": "r²SCAN", "percent_reflected_at_0.15_eV_below_the_Fermi_level_at_it_and_0.15_eV_above": [55, 57, 59]}, "structure": {"repeat_in_the_plane_A": [[5.1668, 0.0, 0.0], [0.0, 15.2105, 0.0]], "lower_crystal": {"fills_the_heights_below_A": -0.019, "vectors_A": [[-5.1668, 0.0, 0.0], [0.0, -15.2105, 0.0], [-1.7223, -6.4352, 0.3378]], "atoms_A": [["Ru", 3.321, 5.818, 3.527], ["Al", 4.182, 6.403, 5.891]]}, "atoms_between_A": [["Al", 2.457, 9.326, 0.149], ["Ru", 5.042, 9.329, 0.148], ["Al", 0.742, 2.896, 0.493], ["Ru", 3.327, 2.892, 0.49], ["Al", 4.177, 11.672, 0.821], ["Ru", 1.595, 11.668, 0.82], ["Al", 2.461, 5.23, 1.165], ["Ru", 5.046, 5.231, 1.166], ["Al", 0.736, 14.015, 1.5], ["Ru", 3.319, 14.013, 1.501], ["Al", 4.172, 7.571, 1.834], ["Ru", 1.589, 7.568, 1.829], ["Al", 2.465, 1.147, 2.184], ["Ru", 5.047, 1.145, 2.183], ["Al", 0.731, 9.915, 2.513], ["Ru", 3.313, 9.918, 2.508], ["Al", 4.183, 3.481, 2.859], ["Ru", 1.599, 3.482, 2.865], ["Al", 2.442, 12.256, 3.18], ["Ru", 5.027, 12.259, 3.177], ["Al", 0.734, 5.818, 3.538], ["Ru", 3.315, 5.814, 3.532], ["Al", 4.177, 14.605, 3.864], ["Ru", 1.593, 14.61, 3.865], ["Al", 2.433, 8.15, 4.17], ["Ru", 5.02, 8.156, 4.189], ["Al", 0.746, 1.736, 4.564], ["Ru", 3.325, 1.739, 4.562], ["Al", 4.168, 10.498, 4.869], ["Ru", 1.586, 10.498, 4.877], ["Al", 2.461, 4.067, 5.243], ["Ru", 5.043, 4.065, 5.229], ["Al", 0.719, 12.847, 5.522], ["Ru", 3.303, 12.842, 5.532], ["Al", 4.188, 6.401, 5.896], ["Ru", 1.602, 6.405, 5.905], ["Ru", 5.044, 15.189, 6.224], ["Al", 2.465, 15.196, 6.238], ["Ru", 3.254, 8.718, 6.516], ["Al", 0.676, 8.724, 6.543], ["Ru", 1.621, 2.321, 6.946], ["Al", 4.217, 2.326, 6.954], ["Ru", 5.041, 11.095, 7.209], ["Al", 2.464, 11.086, 7.255], ["Al", 0.773, 4.667, 7.583], ["Ru", 3.356, 4.66, 7.614], ["Al", 4.157, 13.404, 7.879], ["Ru", 1.586, 13.408, 7.875], ["Ru", 5.028, 6.959, 8.275], ["Al", 2.448, 6.958, 8.316], ["Al", 0.769, 0.553, 8.581], ["Ru", 3.358, 0.563, 8.608], ["Al", 4.098, 9.317, 8.734], ["Ru", 1.514, 9.319, 8.896], ["Al", 2.643, 2.941, 9.297], ["Ru", 0.046, 2.955, 9.367], ["Al", 0.745, 11.683, 9.596], ["Ru", 3.357, 11.65, 9.685], ["Al", 4.153, 5.226, 10.011], ["Ru", 1.594, 5.139, 10.05], ["Al", 2.387, 13.962, 10.139], ["Ru", 5.009, 13.979, 10.226], ["Al", 0.846, 7.515, 10.558], ["Ru", 3.417, 7.688, 10.685], ["Al", 4.262, 1.302, 10.872], ["Ru", 1.703, 1.344, 10.974], ["Al", 2.13, 9.984, 11.116], ["Ru", 4.717, 9.746, 11.17], ["Al", 2.499, 5.913, 12.243], ["Ru", 3.457, 3.449, 12.246], ["Ru", 3.502, 14.623, 12.272], ["Ru", 5.056, 5.929, 12.289], ["Al", 0.953, 14.641, 12.284], ["Al", 4.401, 12.213, 12.306], ["Ru", 1.817, 12.261, 12.34], ["Al", 0.888, 3.556, 12.452], ["Ru", 0.253, 10.009, 13.373], ["Al", 2.828, 10.014, 13.524], ["Ru", 1.876, 1.334, 13.574], ["Al", 4.441, 1.305, 13.655], ["Ru", 3.679, 7.66, 13.796], ["Al", 1.083, 7.636, 13.958], ["Ru", 5.152, 14.04, 14.371], ["Al", 2.544, 14.04, 14.443], ["Ru", 1.803, 5.24, 14.496], ["Al", 4.379, 5.273, 14.615], ["Ru", 3.664, 11.77, 14.957], ["Al", 1.085, 11.774, 14.988], ["Ru", 0.184, 2.989, 15.178], ["Al", 2.78, 3.0, 15.233], ["Ru", 1.851, 9.382, 15.684], ["Al", 4.428, 9.357, 15.688], ["Ru", 3.553, 0.639, 15.964], ["Al", 0.961, 0.624, 15.978], ["Al", 2.735, 7.023, 16.208], ["Ru", 0.144, 7.039, 16.274], ["Ru", 1.827, 13.487, 16.716], ["Al", 4.405, 13.498, 16.741], ["Al", 0.986, 4.721, 16.944], ["Ru", 3.565, 4.713, 16.945], ["Ru", 0.137, 11.144, 17.33], ["Al", 2.733, 11.154, 17.327], ["Al", 4.435, 2.39, 17.607], ["Ru", 1.842, 2.389, 17.615], ["Ru", 3.553, 8.784, 18.0], ["Al", 0.964, 8.793, 18.014], ["Al", 2.705, 0.061, 18.34], ["Ru", 0.121, 0.054, 18.352], ["Al", 4.444, 6.464, 18.642], ["Ru", 1.861, 6.468, 18.637], ["Al", 0.957, 12.9, 19.044], ["Ru", 3.544, 12.906, 19.047], ["Al", 2.699, 4.129, 19.321], ["Ru", 0.117, 4.135, 19.322], ["Al", 4.428, 10.559, 19.679], ["Ru", 1.845, 10.56, 19.688], ["Al", 0.99, 1.808, 20.005], ["Ru", 3.568, 1.808, 20.004], ["Al", 2.695, 8.217, 20.361], ["Ru", 0.114, 8.218, 20.362], ["Al", 4.421, 14.671, 20.704], ["Ru", 1.837, 14.672, 20.7], ["Al", 0.989, 5.884, 21.013], ["Ru", 3.57, 5.885, 21.017], ["Al", 2.69, 12.319, 21.388], ["Ru", 0.108, 12.319, 21.383], ["Al", 4.429, 3.55, 21.699], ["Ru", 1.844, 3.552, 21.698], ["Al", 0.984, 9.977, 22.046], ["Ru", 3.568, 9.977, 22.045], ["Al", 2.709, 1.213, 22.377], ["Ru", 0.123, 1.212, 22.379], ["Al", 4.425, 7.635, 22.722], ["Ru", 1.843, 7.635, 22.719], ["Al", 0.983, 14.078, 23.059], ["Ru", 3.567, 14.077, 23.061], ["Al", 2.711, 5.301, 23.388], ["Ru", 0.128, 5.297, 23.391], ["Al", 4.424, 11.734, 23.738], ["Ru", 1.843, 11.731, 23.739], ["Al", 0.986, 2.959, 24.067], ["Ru", 3.57, 2.96, 24.068]], "upper_crystal": {"fills_the_heights_above_A": 24.239, "vectors_A": [[5.1668, 0.0, 0.0], [0.0, 15.2105, 0.0], [1.7223, 6.4352, 0.3378]], "atoms_A": [["Ru", 1.846, 9.393, 15.626], ["Al", 0.985, 8.808, 17.991]]}}, "run_times": ["r²SCAN relaxation between two leads, in our DFT code (226 atoms): 349 s on 32 vCPUs (AMD EPYC).", "r²SCAN transmission in our DFT code (318 atoms): 531 s on one H100.", "PBEsol transmission in our DFT code (318 atoms): 410 s on one H100.", "LAK transmission in our DFT code (318 atoms): 587 s on one H100."]}